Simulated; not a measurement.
{"formula": "Sr2InZrS5", "space_group": "Cmc2_1", "property": "electric field gradients and quadrupole couplings", "method": {"name": "r²SCAN", "program": "dft", "known_error": "In our tests on 74 crystals, none a known magnet or with a U, 83 quadrupole couplings lay typically 10% from the measured ones, but small ones can be far off, and in four salts with nearly degenerate d orbitals Fe's Mössbauer splittings were mostly 1.6 to 3 times too large."}, "notes": ["The gradients are for atoms at rest. Vzz is the tensor's principal value of largest size. A coupling is the size of eQVzz/h, for the isotope's tabulated quadrupole moment Q (Stone, IAEA, INDC(NDS)-0833, 2021). A site's number counts its element's sites in the structure's order.", "Spin–orbit coupling is left out, which can move the gradients at and beside In. In our tests it moved some heavy elements' by next to nothing, and Bi's in Bi₂Se₃ by over half.", "The remaining notes are on the crystal's structure and ground state.", "A non-collinear magnetic order, of which none was calculated, may be lower.", "r²SCAN can choose the wrong magnetic order, or give one to a crystal that really has none."], "caution": "Some of these results are doubtful; see the notes after them.", "structure": {"cell": {"a": 3.928, "b": 17.223, "c": 12.577}, "sites": [["Sr", "4a", 0, 0.1191, 0], ["Sr", "4a", 0, 0.1411, 0.4079], ["In", "4a", 0, 0.4883, 0.2428], ["Zr", "4a", 0, 0.2147, 0.694], ["S", "4a", 0, 0.0615, 0.6474], ["S", "4a", 0, 0.2853, 0.0547], ["S", "4a", 0, 0.3071, 0.3315], ["S", "4a", 0, 0.3664, 0.6925], ["S", "4a", 0, 0.4935, 0.9319]], "relaxed_in": "r²SCAN", "starting_structure": "a calculated one from the Alexandria database"}, "values": {"sites": {"Sr1": {"Vzz_1e21_V_per_m2": -4.38, "asymmetry": 0.44, "isotope": "87Sr", "quadrupole_coupling_size_MHz": 32.3, "highest_NQR_line_MHz": 5.3}, "Sr2": {"Vzz_1e21_V_per_m2": -3.26, "asymmetry": 0.56, "isotope": "87Sr", "quadrupole_coupling_size_MHz": 24.1, "highest_NQR_line_MHz": 3.91}, "In": {"Vzz_1e21_V_per_m2": 14.5, "asymmetry": 0.68, "Vzz_axis": "towards a neighbouring S", "isotope": "115In", "quadrupole_coupling_size_MHz": 270, "highest_NQR_line_MHz": 43.3}, "Zr": {"Vzz_1e21_V_per_m2": -6.05, "asymmetry": 0.64, "isotope": "91Zr", "quadrupole_coupling_size_MHz": 25.8, "highest_NQR_line_MHz": 7.24}, "S1": {"Vzz_1e21_V_per_m2": -8.1, "asymmetry": 0.59, "isotope": "33S", "quadrupole_coupling_size_MHz": 13.6, "highest_NQR_line_MHz": 7.18}, "S2": {"Vzz_1e21_V_per_m2": -2.49, "asymmetry": 0.78, "isotope": "33S", "quadrupole_coupling_size_MHz": 4.17, "highest_NQR_line_MHz": 2.29}, "S3": {"Vzz_1e21_V_per_m2": -1.47, "asymmetry": 1.0, "isotope": "33S", "quadrupole_coupling_size_MHz": 2.47, "highest_NQR_line_MHz": 1.42}, "S4": {"Vzz_1e21_V_per_m2": 6.13, "asymmetry": 0.4, "isotope": "33S", "quadrupole_coupling_size_MHz": 10.3, "highest_NQR_line_MHz": 5.28}, "S5": {"Vzz_1e21_V_per_m2": 10.6, "asymmetry": 0.1, "isotope": "33S", "quadrupole_coupling_size_MHz": 17.8, "highest_NQR_line_MHz": 8.92}}}, "ground_state": {"method": "r²SCAN", "program": "dft", "energy_above_hull_meV_per_atom": 94, "magnetic_order": "antiferromagnetic"}, "notes_on_the_results": {"notes": ["By Löwdin's projections, In's p orbital along the axis of Vzz holds 0.48 electrons, and the two across it 0.54 each on average. These counts move charge from anions to cations, so they compare only between sites with like neighbours, and to about 0.03 electron. In our tests an imbalance of under 0.2 electron followed the gradient poorly.", "The gradients are those of the magnetic state, whose order, uneven filling of the orbitals or slight distortion can give a site a gradient or an asymmetry that the structure's symmetry forbids. Where it makes a site's atoms differ, the largest is given. Vzz runs from +12.6 to +14.5 at In, from −2.49 to −1.80 at S2, from −1.47 to −1.25 at S3 and from +5.70 to +6.13 at S4. An NQR line leaves out the hyperfine field of that order, which would split it.", "Where the asymmetry is near 1, Vzz's sign and axis say little.", "The remaining notes are on the crystal's structure and ground state.", "The crystal's relaxation moved far from the starting structure.", "In its magnetic order, a distortion shifts atoms by up to 0.05 Å, which is averaged out in the structure that is given.", "Calculated moments can open a gap as narrow as this crystal's in one that is really a metal, as r²SCAN's do in TaSe₂, though a real gap may also be wider."]}, "run_times": {"this_property": ["r²SCAN single point with electric field gradients (72 atoms, 80 k-points, spin-polarised): 14 min on 32 vCPUs (AMD EPYC).", "r²SCAN single point (72 atoms, 80 k-points, spin-polarised): 23 min on 32 vCPUs (AMD EPYC).", "Together these used 20 vCPU-hours."]}}